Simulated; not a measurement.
{"formula": "C12H11BrN2O2S", "space_group": "P-1", "property": "band gap", "method": {"name": "HSE06, without phonons or spin–orbit coupling, but for the values that name the coupling", "program": "dft", "known_error": ""}, "notes": ["Coordinates of k are in the reciprocal axes of the conventional cell."], "values": {"band_gap_eV": 2.78, "gap_type": "direct", "valence_top_at": "zone-boundary point k = (0.5, 0, 0)", "conduction_bottom_at": "zone-boundary point k = (0.5, 0, 0)", "least_direct_gap_eV": 2.78, "band_gap_with_spin_orbit_eV": 2.77}, "structure": {"cell": {"a": 5.55, "b": 9.944, "c": 11.153, "alpha": 88.85, "beta": 84.45, "gamma": 87.83}, "sites": [["C", "2i", 0.0032, 0.482, 0.2511], ["C", "2i", 0.0223, 0.3907, 0.1531], ["C", "2i", 0.0308, 0.3283, 0.57], ["C", "2i", 0.0512, 0.1046, 0.8174], ["C", "2i", 0.1004, 0.771, 0.9688], ["C", "2i", 0.1181, 0.2633, 0.9663], ["C", "2i", 0.1694, 0.9276, 0.1183], ["C", "2i", 0.199, 0.5725, 0.2575], ["C", "2i", 0.2004, 0.5088, 0.6659], ["C", "2i", 0.1972, 0.2005, 0.8584], ["C", "2i", 0.2186, 0.4134, 0.5757], ["C", "2i", 0.248, 0.8665, 0.0105], ["H", "2i", 0.034, 0.2506, 0.503], ["H", "2i", 0.109, 0.0543, 0.7336], ["H", "2i", 0.2787, 1.0022, 0.1547], ["H", "2i", 0.2976, 0.7339, 0.3569], ["H", "2i", 0.2913, 0.718, 0.8035], ["H", "2i", 0.3483, 0.5759, 0.6719], ["H", "2i", 0.3649, 0.2276, 0.8078], ["H", "2i", 0.3758, 0.4028, 0.511], ["H", "2i", 0.4169, 0.8908, 0.9592], ["H", "2i", 0.4402, 0.9571, 0.3737], ["H", "2i", 0.4969, 0.8593, 0.4799], ["O", "2i", 0.3842, 0.5739, 0.1861], ["O", "2i", 0.4677, 0.8624, 0.395], ["N", "2i", 0.1445, 0.698, 0.8649], ["N", "2i", 0.1671, 0.6625, 0.3513], ["S", "2i", 0.2569, 0.388, 0.0399], ["Br", "2i", 0.4161, 0.1842, 0.3219]], "relaxed_in": "r²SCAN+rVV10", "starting_structure": "a measured one from the Crystallography Open Database"}, "ground_state": {"method": "r²SCAN+rVV10", "program": "dft", "energy_above_hull_meV_per_atom": 182, "band_gap_eV": 2.18, "magnetic_order": "none"}, "notes_on_the_results": {"notes": ["The valence bands are as high at a point near k = (0.32, −0.04, 0.05), to within 0.01 eV.", "The gap with spin–orbit coupling is HSE06's, less the 0.01 eV that the coupling takes from the gap in r²SCAN on this structure."]}, "run_times": {"this_property": ["HSE06 single point with band energies (58 atoms, 16 k-points, bands at 6 k-points): 41 s on 32 vCPUs (Intel Xeon).", "r²SCAN single point, 2 runs (58 atoms): 9 s (16 k-points) and 24 s (72 k-points) on 16 vCPUs (Intel Xeon).", "r²SCAN single point with band energies, 3 runs (58 atoms, 16 k-points): from 16 s (bands at 33 k-points) to 19 s (bands at 15 k-points) on 16 vCPUs (Intel Xeon), summing to 53 s.", "r²SCAN+SOC single point with band energies (58 atoms, 16 k-points, with a search for the band edges over many further k-points): 45 s on 16 vCPUs (Intel Xeon).", "Together these used 57 vCPU-minutes.", "Of these, the runs added for a study of the band edges with spin–orbit coupling (methods run: r²SCAN, r²SCAN+SOC) used 35 vCPU-minutes.", "A calculation may also rest on runs that weren't added for it."]}}